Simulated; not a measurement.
{"formula": "Sr2MnHfSe5", "space_group": "Cmc2_1", "property": "altermagnetism and spin splitting", "method": {"name": "r²SCAN+rVV10", "program": "dft", "known_error": "Its classing of a given order agreed with a second analysis for all 137 antiferromagnets in our tests, so it is as sure as the calculated order and structure."}, "notes": ["The values leave out spin–orbit coupling.", "The remaining notes are on the crystal's structure and ground state.", "Without a U, the gap in r²SCAN+rVV10 of a compound with moments on an open d shell can be several times too narrow.", "r²SCAN+rVV10 can choose the wrong magnetic order, or give one to a crystal that really has none."], "values": {"is_altermagnet": false, "largest_spin_moment_within_a_sphere_μB": 4.12, "best_other_order_less_best_altermagnet_meV_per_magnetic_atom": -44}, "structure": {"cell": {"a": 4.048, "b": 17.795, "c": 12.902}, "sites": [["Sr", "4a", 0, 0.1047, 0], ["Sr", "4a", 0, 0.1262, 0.364], ["Mn", "4a", 0, 0.4401, 0.2342], ["Hf", "4a", 0, 0.211, 0.6542], ["Se", "4a", 0, 0.0618, 0.6225], ["Se", "4a", 0, 0.2808, 0.0139], ["Se", "4a", 0, 0.3016, 0.297], ["Se", "4a", 0, 0.3574, 0.6757], ["Se", "4a", 0, 0.5015, 0.4028]], "relaxed_in": "r²SCAN+rVV10", "starting_structure": "a calculated one from the Alexandria database"}, "ground_state": {"method": "r²SCAN+rVV10", "program": "dft", "energy_above_hull_meV_per_atom": 29, "magnetic_order": "antiferromagnetic"}, "notes_on_the_results": {"notes": ["In the calculated order, spins are opposed in all of the Mn–Mn pairs at 4.05 Å. The real crystal's pattern can be another.", "It isn't an altermagnet, since a translation takes one spin's atoms to the other's, which makes the two spins' bands the same at every k-point. Of the orders that were searched, the best altermagnet lies 44 meV per Mn higher. That compares the best order of each sort on the structure and k-points of the search's rougher runs, and so leaves out what each gains by relaxing."]}}